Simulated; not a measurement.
{"material": "amorphous AlTaO₄ on monolayer WS₂", "family": "amorphous insulators on monolayer channels", "design": {"channel": "WS2", "host": "Ta", "guest": "Al", "share": 0.5, "nitrogen": 0}, "what": "one cell of amorphous AlTaO₄", "formula": "Al18Ta18O72", "method": "Quenched from the melt with the learned potential PET-MAD, which also gave the vibrations, and relaxed with its cell in r²SCAN (our DFT code). The gap with vibrations is from one snapshot, so its difference from the gap at rest is noisy. A gap is at Γ. It passes over one filled level for every 20 anions, and up to as many empty ones that are spread over fewer than ten atoms. The optical permittivity is from r²SCAN in VASP.", "check_against_measurements": {"summary": "This method failed its check, against 20 barriers for holes by photoemission on MoS₂ and WS₂ of one or more layers. A change of insulator was 1.31 eV off (root mean square), where 0.5 was allowed and predicting no change gives 1.28. The values were 1.0 eV off, and the worst, one each of TiO₂ and ZnO, 2.5 eV. Three changes of channel on silica were 0.95 eV off, against 0.57. Six conduction edges by internal photoemission were from 0.4 eV too low to 1.4 eV too high. These figures are from before hydrogen was tethered to the anions in the melt. The channel's gap, which the barrier for electrons subtracts, is unchecked, as are the density, the permittivity and the bonds.", "properties": {}}, "caveats": ["By our own rule, a cell is partly crystallised if its cations' strongest Bragg peak is over half a perfect crystal's. Glassy ones have 0.15 to 0.4 of it, and some lie between.", "The hybrid's gaps of these glasses can miss those of real films by about 2 eV either way. Silica's is 9.9 eV against a measured 8.9 (Afanas'ev and Stesmans, 2000)."], "quench_ps": 14.1, "partly_crystallised": false, "density_g_cm3": 5.357, "optical_permittivity_zz": 3.327, "gap_ev": {"r2scan": 4.18, "hse06": 5.302, "dielectric_dependent_pbe0": 6.562, "dielectric_dependent_pbe0_with_vibrations": 6.392}, "cations": {"Al": {"anions_around": 4.5, "median_bond_angstrom": 1.803}, "Ta": {"anions_around": 5.778, "median_bond_angstrom": 1.987}}, "largest_force_left_ev_angstrom": 0.031, "structure_from_learned_potential": {"lattice_angstrom": [[11.516, 0.0, 0.0], [0.0, 11.516, 0.0], [0.0, 0.0, 11.516]], "sites_fractional": [["O", 0.1607, 0.4104, 0.6512], ["Al", 0.3153, 0.1116, 0.3319], ["O", 0.9389, 0.7158, 0.9329], ["O", 0.9728, 0.2973, 0.7113], ["Ta", 0.4337, 0.4673, 0.8978], ["Al", 0.357, 0.6549, 0.7383], ["O", 0.0786, 0.8529, 0.2341], ["O", 0.969, 0.0907, 0.8413], ["Al", 0.9708, 0.494, 0.4074], ["O", 0.7767, 0.8771, 0.599], ["O", 0.0439, 0.6519, 0.1734], ["O", 0.1467, 0.6675, 0.9829], ["Ta", 0.2795, 0.003, 0.0593], ["O", 0.091, 0.0052, 0.05], ["O", 0.0475, 0.6254, 0.405], ["O", 0.143, 0.0054, 0.6577], ["Al", 0.1639, 0.7469, 0.1324], ["Al", 0.7578, 0.1591, 0.1316], ["O", 0.5821, 0.8288, 0.7716], ["O", 0.4227, 0.132, 0.7588], ["O", 0.8906, 0.0669, 0.1903], ["O", 0.0459, 0.0364, 0.3901], ["O", 0.6664, 0.6703, 0.4549], ["O", 0.3218, 0.5068, 0.7698], ["O", 0.5935, 0.2366, 0.137], ["Al", 0.2271, 0.3763, 0.7909], ["Ta", 0.721, 0.4985, 0.8631], ["O", 0.5241, 0.4832, 0.0429], ["O", 0.8661, 0.4675, 0.8015], ["O", 0.9215, 0.4858, 0.5527], ["O", 0.8129, 0.7747, 0.3284], ["O", 0.7632, 0.6504, 0.1285], ["O", 0.1873, 0.2168, 0.7901], ["Ta", 0.4023, 0.072, 0.6124], ["Ta", 0.832, 0.4505, 0.166], ["Ta", 0.0418, 0.0282, 0.2179], ["O", 0.7896, 0.9945, 0.382], ["O", 0.9881, 0.8331, 0.4533], ["O", 0.3533, 0.3252, 0.8735], ["O", 0.8607, 0.9272, 0.9286], ["Ta", 0.2374, 0.3391, 0.5146], ["O", 0.123, 0.434, 0.889], ["Al", 0.5706, 0.7406, 0.9031], ["O", 0.243, 0.2498, 0.3542], ["O", 0.3266, 0.458, 0.4513], ["O", 0.4579, 0.1227, 0.3067], ["O", 0.7031, 0.6575, 0.9054], ["O", 0.0454, 0.6137, 0.7411], ["Ta", 0.9913, 0.4696, 0.6939], ["Al", 0.5478, 0.8566, 0.1136], ["O", 0.773, 0.1616, 0.985], ["Ta", 0.8902, 0.9521, 0.4963], ["Ta", 0.8126, 0.7735, 0.0091], ["Al", 0.0885, 0.718, 0.8453], ["O", 0.4827, 0.7213, 0.0666], ["O", 0.5544, 0.4593, 0.4829], ["Ta", 0.5895, 0.5888, 0.571], ["Ta", 0.1161, 0.5118, 0.0299], ["O", 0.2621, 0.8427, 0.0666], ["Al", 0.1446, 0.0521, 0.5092], ["O", 0.5075, 0.6185, 0.2921], ["O", 0.3504, 0.9334, 0.6694], ["Ta", 0.6519, 0.9392, 0.6805], ["Ta", 0.4097, 0.5924, 0.144], ["O", 0.6703, 0.0328, 0.1811], ["O", 0.5795, 0.4164, 0.8342], ["O", 0.3523, 0.2373, 0.5698], ["Ta", 0.6899, 0.6547, 0.2841], ["Al", 0.4533, 0.484, 0.3714], ["O", 0.435, 0.4262, 0.2313], ["O", 0.2909, 0.0414, 0.4674], ["Al", 0.8154, 0.0683, 0.8843], ["O", 0.4533, 0.9787, 0.1089], ["O", 0.4663, 0.6388, 0.8521], ["O", 0.2765, 0.6576, 0.1991], ["Ta", 0.0472, 0.158, 0.7053], ["Al", 0.5307, 0.1027, 0.1804], ["O", 0.5559, 0.0217, 0.576], ["Al", 0.2236, 0.9087, 0.761], ["Al", 0.0117, 0.9649, 0.9237], ["Al", 0.319, 0.1627, 0.8688], ["O", 0.8081, 0.2958, 0.1839], ["O", 0.3171, 0.5215, 0.0167], ["O", 0.243, 0.7495, 0.768], ["O", 0.9352, 0.0707, 0.5995], ["Al", 0.7562, 0.9176, 0.2494], ["O", 0.6702, 0.476, 0.2338], ["O", 0.0976, 0.394, 0.4273], ["Ta", 0.9762, 0.7285, 0.3081], ["O", 0.1235, 0.1985, 0.5533], ["O", 0.9677, 0.4052, 0.275], ["O", 0.684, 0.5599, 0.6944], ["O", 0.7492, 0.4422, 0.0119], ["Al", 0.5671, 0.3841, 0.1565], ["O", 0.7185, 0.0503, 0.7689], ["O", 0.6452, 0.8462, 0.9939], ["O", 0.6291, 0.8155, 0.2376], ["O", 0.2322, 0.042, 0.2208], ["O", 0.0715, 0.1958, 0.1958], ["O", 0.849, 0.5665, 0.3134], ["O", 0.3349, 0.1555, 0.0216], ["Ta", 0.1168, 0.3279, 0.2686], ["O", 0.0853, 0.8704, 0.8355], ["O", 0.4492, 0.6569, 0.6152], ["O", 0.8561, 0.8555, 0.1409], ["O", 0.9631, 0.4736, 0.0578], ["O", 0.2663, 0.0053, 0.8832], ["O", 0.1808, 0.4217, 0.1562]]}, "structure_after_r2scan": {"lattice_angstrom": [[11.518, 0.069, 0.067], [0.069, 11.484, -0.077], [0.067, -0.077, 11.47]], "sites_fractional": [["O", 0.1594, 0.4095, 0.6529], ["Al", 0.3145, 0.1116, 0.329], ["O", 0.9407, 0.7155, 0.9337], ["O", 0.9704, 0.2988, 0.7113], ["Ta", 0.4336, 0.4648, 0.8975], ["Al", 0.3584, 0.6524, 0.7386], ["O", 0.0785, 0.8526, 0.2303], ["O", 0.9675, 0.0902, 0.8409], ["Al", 0.9701, 0.495, 0.4091], ["O", 0.7792, 0.8768, 0.6005], ["O", 0.0488, 0.6506, 0.169], ["O", 0.1503, 0.6708, 0.9808], ["Ta", 0.2791, 0.0032, 0.0553], ["O", 0.0919, 0.0044, 0.0482], ["O", 0.0472, 0.6254, 0.401], ["O", 0.1403, 0.0034, 0.6547], ["Al", 0.167, 0.7505, 0.1301], ["Al", 0.7575, 0.1609, 0.1333], ["O", 0.5833, 0.8233, 0.7723], ["O", 0.4218, 0.1284, 0.7542], ["O", 0.8909, 0.0703, 0.1906], ["O", 0.0449, 0.0381, 0.3888], ["O", 0.6694, 0.6689, 0.4579], ["O", 0.3223, 0.505, 0.7693], ["O", 0.593, 0.2379, 0.1359], ["Al", 0.2256, 0.3775, 0.7927], ["Ta", 0.7197, 0.4932, 0.8663], ["O", 0.5255, 0.4853, 0.0417], ["O", 0.868, 0.4706, 0.8067], ["O", 0.9195, 0.4879, 0.5545], ["O", 0.8113, 0.7774, 0.3306], ["O", 0.7643, 0.6515, 0.1296], ["O", 0.1852, 0.2173, 0.7909], ["Ta", 0.4028, 0.0679, 0.6065], ["Ta", 0.8318, 0.4498, 0.1688], ["Ta", 0.0411, 0.0298, 0.2176], ["O", 0.7888, 0.9986, 0.3839], ["O", 0.9896, 0.8354, 0.4493], ["O", 0.3511, 0.3238, 0.8728], ["O", 0.8599, 0.928, 0.9302], ["Ta", 0.2384, 0.3384, 0.5138], ["O", 0.1215, 0.4391, 0.891], ["Al", 0.5711, 0.7371, 0.9044], ["O", 0.2426, 0.2503, 0.353], ["O", 0.328, 0.4574, 0.4532], ["O", 0.4572, 0.1242, 0.3055], ["O", 0.7037, 0.6532, 0.9071], ["O", 0.0458, 0.6158, 0.7386], ["Ta", 0.9914, 0.4713, 0.6944], ["Al", 0.5472, 0.8563, 0.1144], ["O", 0.7755, 0.1651, 0.9866], ["Ta", 0.8888, 0.9536, 0.4966], ["Ta", 0.8127, 0.7731, 0.0107], ["Al", 0.0914, 0.7182, 0.844], ["O", 0.4861, 0.72, 0.0673], ["O", 0.5576, 0.4565, 0.4807], ["Ta", 0.5923, 0.5844, 0.5724], ["Ta", 0.1144, 0.5173, 0.0351], ["O", 0.2683, 0.8426, 0.0627], ["Al", 0.1443, 0.0506, 0.5071], ["O", 0.5049, 0.6228, 0.2977], ["O", 0.3483, 0.9311, 0.6634], ["Ta", 0.6511, 0.9362, 0.6828], ["Ta", 0.4107, 0.5932, 0.1465], ["O", 0.6712, 0.0347, 0.1818], ["O", 0.5794, 0.4087, 0.8362], ["O", 0.3524, 0.2352, 0.5678], ["Ta", 0.6874, 0.6579, 0.2872], ["Al", 0.4546, 0.4862, 0.3733], ["O", 0.4374, 0.4297, 0.2313], ["O", 0.2904, 0.0393, 0.4629], ["Al", 0.8135, 0.0687, 0.8845], ["O", 0.4545, 0.98, 0.1075], ["O", 0.4661, 0.6358, 0.8525], ["O", 0.2776, 0.6631, 0.201], ["Ta", 0.0462, 0.1591, 0.7053], ["Al", 0.5306, 0.1045, 0.1778], ["O", 0.5573, 0.0151, 0.5736], ["Al", 0.2218, 0.9074, 0.7567], ["Al", 0.0099, 0.9654, 0.9232], ["Al", 0.318, 0.1617, 0.8657], ["O", 0.8038, 0.2966, 0.1912], ["O", 0.3179, 0.5219, 0.0197], ["O", 0.2436, 0.7486, 0.7662], ["O", 0.9323, 0.0733, 0.5994], ["Al", 0.7547, 0.919, 0.2519], ["O", 0.6687, 0.4813, 0.236], ["O", 0.0985, 0.3958, 0.4282], ["Ta", 0.9751, 0.7289, 0.3066], ["O", 0.1236, 0.1979, 0.5533], ["O", 0.9654, 0.4034, 0.2789], ["O", 0.6825, 0.5498, 0.6968], ["O", 0.7479, 0.4388, 0.0163], ["Al", 0.5706, 0.387, 0.1541], ["O", 0.7135, 0.0489, 0.7728], ["O", 0.646, 0.8449, 0.9945], ["O", 0.627, 0.8179, 0.24], ["O", 0.2314, 0.0419, 0.2186], ["O", 0.0719, 0.1963, 0.1937], ["O", 0.85, 0.5699, 0.3131], ["O", 0.338, 0.1536, 0.0186], ["Ta", 0.1159, 0.3289, 0.2677], ["O", 0.0835, 0.8704, 0.8326], ["O", 0.4504, 0.6526, 0.6142], ["O", 0.8566, 0.8566, 0.1429], ["O", 0.9628, 0.4713, 0.0616], ["O", 0.2651, 0.0048, 0.879], ["O", 0.1809, 0.4231, 0.1569]]}, "run_times": ["r²SCAN and HSE06 on the channel in our DFT code, 2 runs (3 to 12 atoms): 22 to 28 s each on 16 vCPUs (AMD EPYC, Intel Xeon).", "melt, quench and vibrations of the glass with PET-MAD, 6 runs (108 atoms): 1,697 to 1,790 s each on 4 vCPUs (AMD EPYC).", "r²SCAN relaxation of the glass in our DFT code, 6 runs (108 atoms): 125 to 575 s each on 16 vCPUs (AMD EPYC).", "levels of the glass in our DFT code, once with HSE06 and twice with dielectric-dependent PBE0, 6 runs (108 atoms): 189 to 618 s each on 16 vCPUs (AMD EPYC, Intel Xeon).", "melt and quench of the film with PET-MAD, 16 runs (132 atoms): 754 to 1,590 s each on 4 vCPUs (Intel Xeon).", "relaxation of the sheet on the film with PET-MAD and D3, 16 runs (168 atoms): 321 to 772 s each on 4 vCPUs (AMD EPYC).", "r²SCAN+rVV10 relaxation of the stack in our DFT code, 16 runs (168 atoms): 78 to 304 s each on 16 vCPUs (AMD EPYC, Intel Xeon)."]}